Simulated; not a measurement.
{"formula": "Ti2InN", "space_group": "P6_3/mmc", "property": "vacancy", "of": {"defect": "Ti vacancy", "charge": 0}, "method": {"name": "r²SCAN supercell, relaxed in a fixed cell", "program": "dft", "known_error": "In 25 pure metals the vacancy's energy was 0.3 eV from the measured one on average and up to 1.1 eV off; no alloy or metallic compound was checked, and of magnetic compounds only two oxides, whose O vacancies were 0.3 and 0.9 eV too high."}, "notes": ["It is in a supercell of 96 atoms that repeats every 10.6 Å.", "In the compound the chemical potential of Ti is at most its element's, and wherever it is lower, the vacancy costs less by as much."], "structure": {"cell": {"a": 3.072, "c": 14.001}, "sites": [["Ti", "4f", "1/3", "2/3", 0.5795], ["In", "2c", "1/3", "2/3", 0.25], ["N", "2a", 0, 0, 0]], "relaxed_in": "r²SCAN", "starting_structure": "a calculated one from the Materials Project"}, "values": {"formation_energy_with_its_atom_put_in_its_element_eV": 2.5, "the_same_with_no_atom_moved_eV": 3.02, "element_as": "ω-Ti (space group P6/mmm, lower in r²SCAN than its usual form)", "change_of_net_moment_muB": 0.0}, "ground_state": {"method": "r²SCAN", "program": "dft", "energy_above_hull_meV_per_atom": 0, "magnetic_order": "none"}, "notes_on_the_results": {"notes": ["Relaxing moves the nearest atoms: 3 N by 0.09 Å outwards on average.", "A learned potential (PET-OMat) gave DFT its first guess, and found no other low minimum by pushing the atoms around this vacancy."]}, "run_times": {"this_property": ["The learned potential PET-OMat, relaxations of a supercell with a vacancy (95 atoms, 1 defect position): 34 s on 16 vCPUs (AMD EPYC).", "r²SCAN relaxation in a fixed cell, 2 runs (18 k-points, 4 steps): 12 min (96 atoms) and 12 min (95 atoms) on 16 vCPUs.", "r²SCAN single point, 4 runs (95 atoms): from 2.8 min (18 k-points) to 24 min (144 k-points) on 16 vCPUs, summing to 47 min.", "r²SCAN single point, 2 runs (8 atoms): 5 s (216 k-points) and 15 s (1,728 k-points) on 4 vCPUs (Intel Xeon).", "Together these used 19 vCPU-hours.", "Its runs, timed or not, include those on the perfect crystal, but not any shared ones behind its element's energy."]}}